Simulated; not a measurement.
{"formula": "Nb3SeBr4Cl3", "space_group": "P3m1", "property": "orbital make-up of the electronic states", "method": {"name": "r²SCAN+rVV10, with Löwdin's projections of the states", "program": "our DFT code", "known_error": "In our tests on 61 crystals, our DFT code and VASP agreed within 0.05 eV on a centre and 1 point on a share nine times in ten, but another choice of orbitals often changes a share by 10 to 60% of itself, and typically moves a centre by 0.1 eV, or by 0.3 for an early metal's d and 0.7 for a metal's p."}, "notes": ["Our DFT code projects the states on free atoms' orbitals, made orthogonal by Löwdin's method, and our own script averages over energy, so counts and shares are approximate.", "A shell's centre is the mean energy of the middle 80% of its filled states, over all its element's atoms, and its marks are the means around their 10% and 90% points. Its count includes its share of the bonds, so a formally empty shell has one too.", "Energies are from the valence-band top, and states are counted down to −17 eV. A shell may have gaps between its marks, so its centre is a mean and needn't be a level. Weight in a distant band can pull a mark far out, and the centre too.", "The shares of the highest filled and the lowest empty state are means over any states that are degenerate with them. Those within 0.3 eV can differ, since a flatter band nearby can outweigh that state.", "The rest of the states lies in shells that aren't named, such as most elements' outer s, or in no orbital, as between the atoms. Most metals' empty p shells aren't projected on, so their neighbours' counts and shares take in part of that weight.", "These states are calculated without spin–orbit coupling, which would split Br 4p and Se 4p."], "caution": "The crystal's structure or ground state is in some doubt; see the notes after the results.", "structure": {"cell": {"a": 7.044, "c": 6.299}, "sites": [["Nb", "3d", 0.1354, 0.8646, 0], ["Se", "1a", 0, 0, 0.3005], ["Br", "1b", "1/3", "2/3", 0.7678], ["Br", "3d", 0.5019, 0.4981, 0.2288], ["Cl", "3d", 0.8349, 0.1651, 0.7537]], "relaxed_in": "r²SCAN+rVV10", "starting_structure": "a calculated one, made by putting other elements into a structure from the Materials Project or the Crystallography Open Database and relaxing it with the learned potential PET-OMat"}, "values": {"filled_shells": {"Nb 4d": {"electrons_per_atom": 4.0, "centre_eV": -2.6, "lower_mark_eV": null, "upper_mark_eV": -0.1}, "Se 4p": {"electrons_per_atom": 4.2, "centre_eV": -2.68, "lower_mark_eV": -4.7, "upper_mark_eV": -1.2}, "Br 4p": {"electrons_per_atom": 5.3, "centre_eV": -3.21, "lower_mark_eV": -5.0, "upper_mark_eV": -1.7}, "Cl 3p": {"electrons_per_atom": 5.2, "centre_eV": -4.68, "lower_mark_eV": -5.7, "upper_mark_eV": -2.9}}, "shares_within_0.3_eV_of_the_valence_band_top_percent": {"Nb 4d": 81, "Br 4p": 8, "Se 4p": 5, "Cl 3p": 3, "the rest": 2}, "shares_within_0.3_eV_of_the_conduction_band_bottom_percent": {"Nb 4d": 71, "Cl 3p": 18, "Br 4p": 6, "Se 4p": 1, "the rest": 4}, "shares_of_the_highest_filled_state_percent": {"Nb 4d": 78, "Br 4p": 12, "Se 4p": 4, "Cl 3p": 3, "the rest": 3}, "shares_of_the_lowest_empty_state_percent": {"Nb 4d": 72, "Cl 3p": 18, "Br 4p": 5, "Se 4p": 1, "the rest": 4}}, "ground_state": {"method": "r²SCAN+rVV10", "program": "our DFT code", "energy_above_hull_meV_per_atom": 0, "magnetic_order": "none"}, "notes_on_the_results": {"notes": ["Part of Nb 4d lies far down, among the s bands, which pull its lower mark down to −8.3 eV, so that isn't given as a value.", "The remaining notes are on the crystal's structure and ground state.", "At its size, the gap in r²SCAN+rVV10 is typically 20 to 40% too narrow, by our tests, and can be under half the real one."]}, "run_times": {"this_property": ["Our DFT code, r²SCAN+rVV10 single point with density of states (11 atoms, 4×4×4 k-mesh, 9×9×9 k-mesh for the density of states): 38 s on 16 vCPUs (Intel Xeon)."]}}